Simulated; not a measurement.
{"material": "amorphous Al₀.₇Si₀.₃O₀.₃₇N₀.₈₆ on GaN", "family": "amorphous insulators on GaN and silicon carbide", "design": {"channel": "GaN", "host": "Al", "guest": "Si", "share": 0.3, "nitrogen": 0.7}, "what": "one periodic stack of amorphous Al₀.₇Si₀.₃O₀.₃₇N₀.₈₆ and GaN(0001), with two interfaces", "formula": "Al45Ga120H18N179O26Si19", "method": "Quenched from the melt with the learned potential PET-MAD, and partly relaxed in r²SCAN with the channel's inner planes held. The barriers use this stack's line-up, HSE06 edges for the channel, and dielectric-dependent PBE0 edges for the vibrating glass. The channel is two mirrored halves, whose backs are capped with hydrogen and face each other across a gap.", "check_against_measurements": {"summary": "Barriers for holes were compared with 18 photoemission values from three groups, mostly of simple oxides on GaN. A change of insulator within one group's values was 0.63 eV off, against 1.03 eV for predicting no change, but among the metal oxides alone it was hardly better than predicting no change. Barriers for electrons failed the same check (1.6 eV off, no better than no change), and oxynitrides, the interface's own dipole and the other properties are unchecked.", "properties": {"barrier for holes": {"bar": "missed, with an error in a change of 0.63 eV, where 0.5 was allowed and predicting no change gives 1.03", "least_change_taken_as_resolved": "0.65 eV"}}, "failed": {"barrier for electrons": "an error in a change of 1.63 eV, against a bar of 0.50 and 1.60 for predicting no change"}}, "known_limit": "Against 12 measured cases on GaN and SiC, ten of this method's conduction edges were within about 0.8 eV, as often high as low. MgO's was about 3 eV too low, and that of an oxide of Al and Ti 1.5 eV too high. So a change in the barrier for electrons between insulators was no better than predicting none.", "caveats": ["By our own rule, a cell is partly crystallised if its cations' strongest Bragg peak is over half a perfect crystal's. Glassy ones have 0.15 to 0.4 of it, and some lie between.", "The hybrid's gaps of these glasses can miss those of real films by about 2 eV either way. Silica's is 9.9 eV against a measured 8.9 (Afanas'ev and Stesmans, 2000), and MgO's barriers on GaN are 2.3 eV for holes and 0.1 for electrons, against a measured 1.2 and 2.8 (Supardan and colleagues, 2019)."], "quench_ps": 13.8, "partly_crystallised": false, "strongest_bragg_peak_of_the_cations": 0.493, "barriers_ev": {"electrons": 1.275, "holes": 0.378}, "r2scan_gap_at_one_k_point_ev": 0.102, "largest_force_left_ev_angstrom": 0.091, "structure_from_learned_potential": {"lattice_angstrom": [[9.567, 5.524, 0.0], [-9.567, 5.524, 0.0], [0.0, 0.0, 46.266]], "sites_fractional": [["Ga", 0.0002, 0.4949, 0.605], ["Ga", 0.1684, 0.8347, 0.6062], ["Ga", 0.0086, 0.9984, 0.6081], ["Ga", 0.1682, 0.3297, 0.6037], ["Ga", 0.3266, 0.6523, 0.6079], ["Ga", 0.3417, 0.1748, 0.6053], ["Ga", 0.5127, 0.5061, 0.6095], ["Ga", 0.6754, 0.8346, 0.6074], ["Ga", 0.4934, 0.9854, 0.6062], ["Ga", 0.6635, 0.3285, 0.6043], ["Ga", 0.839, 0.6694, 0.6068], ["Ga", 0.8297, 0.16, 0.6049], ["N", 0.165, 0.665, 0.5925], ["N", 0.3354, 0.0013, 0.5923], ["N", 0.169, 0.1638, 0.5924], ["N", 0.3391, 0.495, 0.5931], ["N", 0.4994, 0.8211, 0.5933], ["N", 0.505, 0.3388, 0.5913], ["N", 0.6751, 0.671, 0.5925], ["N", 0.8423, 0.0012, 0.593], ["N", 0.6625, 0.158, 0.5926], ["N", 0.8345, 0.4991, 0.5938], ["N", 0.0031, 0.8335, 0.5922], ["N", 0.9983, 0.3273, 0.5917], ["Ga", 0.1671, 0.6671, 0.5502], ["Ga", 0.3337, 0.0003, 0.5502], ["Ga", 0.1665, 0.1654, 0.55], ["Ga", 0.3356, 0.5004, 0.5506], ["Ga", 0.5, 0.8311, 0.5508], ["Ga", 0.5002, 0.3348, 0.5498], ["Ga", 0.6672, 0.667, 0.5506], ["Ga", 0.8346, 0.9995, 0.5504], ["Ga", 0.6657, 0.165, 0.55], ["Ga", 0.8336, 0.5008, 0.5503], ["Ga", 0.0004, 0.8336, 0.5502], ["Ga", 0.9997, 0.3324, 0.5495], ["N", 0.0, 0.5, 0.5365], ["N", 0.1667, 0.8333, 0.5365], ["N", 0.0, 0.0, 0.5365], ["N", 0.1667, 0.3333, 0.5365], ["N", 0.3333, 0.6667, 0.5365], ["N", 0.3333, 0.1667, 0.5365], ["N", 0.5, 0.5, 0.5365], ["N", 0.6667, 0.8333, 0.5365], ["N", 0.5, 0.0, 0.5365], ["N", 0.6667, 0.3333, 0.5365], ["N", 0.8333, 0.6667, 0.5365], ["N", 0.8333, 0.1667, 0.5365], ["Ga", 0.0, 0.5, 0.4942], ["Ga", 0.1667, 0.8333, 0.4942], ["Ga", 0.0, 0.0, 0.4942], ["Ga", 0.1667, 0.3333, 0.4942], ["Ga", 0.3333, 0.6667, 0.4942], ["Ga", 0.3333, 0.1667, 0.4942], ["Ga", 0.5, 0.5, 0.4942], ["Ga", 0.6667, 0.8333, 0.4942], ["Ga", 0.5, 0.0, 0.4942], ["Ga", 0.6667, 0.3333, 0.4942], ["Ga", 0.8333, 0.6667, 0.4942], ["Ga", 0.8333, 0.1667, 0.4942], ["N", 0.1667, 0.6667, 0.4803], ["N", 0.3333, 1.0, 0.4803], ["N", 0.1667, 0.1667, 0.4803], ["N", 0.3333, 0.5, 0.4803], ["N", 0.5, 0.8333, 0.4803], ["N", 0.5, 0.3333, 0.4803], ["N", 0.6667, 0.6667, 0.4803], ["N", 0.8333, 1.0, 0.4803], ["N", 0.6667, 0.1667, 0.4803], ["N", 0.8333, 0.5, 0.4803], ["N", 0.0, 0.8333, 0.4803], ["N", 1.0, 0.3333, 0.4803], ["Ga", 0.1667, 0.6667, 0.438], ["Ga", 0.3333, 1.0, 0.438], ["Ga", 0.1667, 0.1667, 0.438], ["Ga", 0.3333, 0.5, 0.438], ["Ga", 0.5, 0.8333, 0.438], ["Ga", 0.5, 0.3333, 0.438], ["Ga", 0.6667, 0.6667, 0.438], ["Ga", 0.8333, 1.0, 0.438], ["Ga", 0.6667, 0.1667, 0.438], ["Ga", 0.8333, 0.5, 0.438], ["Ga", 0.0, 0.8333, 0.438], ["Ga", 1.0, 0.3333, 0.438], ["N", 0.0, 0.5, 0.4242], ["N", 0.1667, 0.8333, 0.4242], ["N", 0.0, 0.0, 0.4242], ["N", 0.1667, 0.3333, 0.4242], ["N", 0.3333, 0.6667, 0.4242], ["N", 0.3333, 0.1667, 0.4242], ["N", 0.5, 0.5, 0.4242], ["N", 0.6667, 0.8333, 0.4242], ["N", 0.5, 0.0, 0.4242], ["N", 0.6667, 0.3333, 0.4242], ["N", 0.8333, 0.6667, 0.4242], ["N", 0.8333, 0.1667, 0.4242], ["Ga", 0.0, 0.5, 0.3819], ["Ga", 0.1667, 0.8333, 0.3819], ["Ga", 0.0, 0.0, 0.3819], ["Ga", 0.1667, 0.3333, 0.3819], ["Ga", 0.3333, 0.6667, 0.3819], ["Ga", 0.3333, 0.1667, 0.3819], ["Ga", 0.5, 0.5, 0.3819], ["Ga", 0.6667, 0.8333, 0.3819], ["Ga", 0.5, 0.0, 0.3819], ["Ga", 0.6667, 0.3333, 0.3819], ["Ga", 0.8333, 0.6667, 0.3819], ["Ga", 0.8333, 0.1667, 0.3819], ["N", 0.1667, 0.6667, 0.3681], ["N", 0.3333, 1.0, 0.3681], ["N", 0.1667, 0.1667, 0.3681], ["N", 0.3333, 0.5, 0.3681], ["N", 0.5, 0.8333, 0.3681], ["N", 0.5, 0.3333, 0.3681], ["N", 0.6667, 0.6667, 0.3681], ["N", 0.8333, 1.0, 0.3681], ["N", 0.6667, 0.1667, 0.3681], ["N", 0.8333, 0.5, 0.3681], ["N", 0.0, 0.8333, 0.3681], ["N", 1.0, 0.3333, 0.3681], ["H", 0.3333, 1.0, 0.346], ["H", 0.1667, 0.1667, 0.346], ["H", 0.3333, 0.5, 0.346], ["H", 0.5, 0.8333, 0.346], ["H", 0.6667, 0.6667, 0.346], ["H", 0.6667, 0.1667, 0.346], ["H", 0.8333, 0.5, 0.346], ["H", 0.0, 0.8333, 0.346], ["H", 1.0, 0.3333, 0.346], ["Ga", 0.005, 0.5035, 0.9998], ["Ga", 0.1725, 0.8386, 0.0012], ["Ga", 0.002, 0.0013, 0.0029], ["Ga", 0.1653, 0.336, 0.0017], ["Ga", 0.3366, 0.6693, 0.9997], ["Ga", 0.336, 0.1723, 0.0012], ["Ga", 0.5056, 0.5037, 0.0007], ["Ga", 0.6696, 0.8349, 0.0], ["Ga", 0.5034, 0.009, 0.0019], ["Ga", 0.6707, 0.3385, 0.0001], ["Ga", 0.8396, 0.6707, 0.001], ["Ga", 0.8325, 0.1715, 0.9971], ["N", 0.1714, 0.6708, 0.0138], ["N", 0.3368, 0.0057, 0.0144], ["N", 0.1687, 0.1696, 0.0146], ["N", 0.3371, 0.5036, 0.0139], ["N", 0.5035, 0.8396, 0.0122], ["N", 0.5036, 0.3365, 0.0141], ["N", 0.6718, 0.6712, 0.0141], ["N", 0.8338, 0.0042, 0.0122], ["N", 0.6693, 0.1715, 0.0139], ["N", 0.8371, 0.503, 0.0138], ["N", 0.0046, 0.8357, 0.0148], ["N", 0.9978, 0.3342, 0.014], ["Ga", 0.167, 0.6666, 0.0563], ["Ga", 0.3336, 0.0007, 0.0569], ["Ga", 0.1674, 0.1675, 0.0569], ["Ga", 0.3339, 0.5004, 0.0564], ["Ga", 0.5002, 0.8337, 0.0561], ["Ga", 0.5008, 0.3338, 0.0566], ["Ga", 0.6674, 0.6671, 0.0565], ["Ga", 0.833, 0.0013, 0.0559], ["Ga", 0.668, 0.1679, 0.0564], ["Ga", 0.834, 0.5001, 0.0563], ["Ga", 0.0005, 0.8331, 0.057], ["Ga", 0.9991, 0.3332, 0.0562], ["N", 0.0, 0.5, 0.07], ["N", 0.1667, 0.8333, 0.07], ["N", 0.0, 0.0, 0.07], ["N", 0.1667, 0.3333, 0.07], ["N", 0.3333, 0.6667, 0.07], ["N", 0.3333, 0.1667, 0.07], ["N", 0.5, 0.5, 0.07], ["N", 0.6667, 0.8333, 0.07], ["N", 0.5, 0.0, 0.07], ["N", 0.6667, 0.3333, 0.07], ["N", 0.8333, 0.6667, 0.07], ["N", 0.8333, 0.1667, 0.07], ["Ga", 0.0, 0.5, 0.1123], ["Ga", 0.1667, 0.8333, 0.1123], ["Ga", 0.0, 0.0, 0.1123], ["Ga", 0.1667, 0.3333, 0.1123], ["Ga", 0.3333, 0.6667, 0.1123], ["Ga", 0.3333, 0.1667, 0.1123], ["Ga", 0.5, 0.5, 0.1123], ["Ga", 0.6667, 0.8333, 0.1123], ["Ga", 0.5, 0.0, 0.1123], ["Ga", 0.6667, 0.3333, 0.1123], ["Ga", 0.8333, 0.6667, 0.1123], ["Ga", 0.8333, 0.1667, 0.1123], ["N", 0.1667, 0.6667, 0.1261], ["N", 0.3333, 1.0, 0.1261], ["N", 0.1667, 0.1667, 0.1261], ["N", 0.3333, 0.5, 0.1261], ["N", 0.5, 0.8333, 0.1261], ["N", 0.5, 0.3333, 0.1261], ["N", 0.6667, 0.6667, 0.1261], ["N", 0.8333, 1.0, 0.1261], ["N", 0.6667, 0.1667, 0.1261], ["N", 0.8333, 0.5, 0.1261], ["N", 0.0, 0.8333, 0.1261], ["N", 1.0, 0.3333, 0.1261], ["Ga", 0.1667, 0.6667, 0.1684], ["Ga", 0.3333, 1.0, 0.1684], ["Ga", 0.1667, 0.1667, 0.1684], ["Ga", 0.3333, 0.5, 0.1684], ["Ga", 0.5, 0.8333, 0.1684], ["Ga", 0.5, 0.3333, 0.1684], ["Ga", 0.6667, 0.6667, 0.1684], ["Ga", 0.8333, 1.0, 0.1684], ["Ga", 0.6667, 0.1667, 0.1684], ["Ga", 0.8333, 0.5, 0.1684], ["Ga", 0.0, 0.8333, 0.1684], ["Ga", 1.0, 0.3333, 0.1684], ["N", 0.0, 0.5, 0.1822], ["N", 0.1667, 0.8333, 0.1822], ["N", 0.0, 0.0, 0.1822], ["N", 0.1667, 0.3333, 0.1822], ["N", 0.3333, 0.6667, 0.1822], ["N", 0.3333, 0.1667, 0.1822], ["N", 0.5, 0.5, 0.1822], ["N", 0.6667, 0.8333, 0.1822], ["N", 0.5, 0.0, 0.1822], ["N", 0.6667, 0.3333, 0.1822], ["N", 0.8333, 0.6667, 0.1822], ["N", 0.8333, 0.1667, 0.1822], ["Ga", 0.0, 0.5, 0.2245], ["Ga", 0.1667, 0.8333, 0.2245], ["Ga", 0.0, 0.0, 0.2245], ["Ga", 0.1667, 0.3333, 0.2245], ["Ga", 0.3333, 0.6667, 0.2245], ["Ga", 0.3333, 0.1667, 0.2245], ["Ga", 0.5, 0.5, 0.2245], ["Ga", 0.6667, 0.8333, 0.2245], ["Ga", 0.5, 0.0, 0.2245], ["Ga", 0.6667, 0.3333, 0.2245], ["Ga", 0.8333, 0.6667, 0.2245], ["Ga", 0.8333, 0.1667, 0.2245], ["N", 0.1667, 0.6667, 0.2384], ["N", 0.3333, 1.0, 0.2384], ["N", 0.1667, 0.1667, 0.2384], ["N", 0.3333, 0.5, 0.2384], ["N", 0.5, 0.8333, 0.2384], ["N", 0.5, 0.3333, 0.2384], ["N", 0.6667, 0.6667, 0.2384], ["N", 0.8333, 1.0, 0.2384], ["N", 0.6667, 0.1667, 0.2384], ["N", 0.8333, 0.5, 0.2384], ["N", 0.0, 0.8333, 0.2384], ["N", 1.0, 0.3333, 0.2384], ["H", 0.3333, 1.0, 0.2604], ["H", 0.1667, 0.1667, 0.2604], ["H", 0.3333, 0.5, 0.2604], ["H", 0.5, 0.8333, 0.2604], ["H", 0.6667, 0.6667, 0.2604], ["H", 0.6667, 0.1667, 0.2604], ["H", 0.8333, 0.5, 0.2604], ["H", 0.0, 0.8333, 0.2604], ["H", 1.0, 0.3333, 0.2604], ["N", 0.4896, 0.7458, 0.8998], ["Si", 0.0981, 0.2754, 0.7093], ["Al", 0.8277, 0.979, 0.8458], ["Al", 0.7033, 0.6936, 0.6632], ["Al", 0.5317, 0.3536, 0.6623], ["N", 0.1762, 0.8556, 0.6484], ["N", 0.3582, 0.5311, 0.7264], ["Al", 0.4458, 0.1724, 0.7728], ["N", 0.6531, 0.5789, 0.7974], ["Al", 0.3886, 0.8821, 0.7765], ["O", 0.7115, 0.6667, 0.9072], ["N", 0.5206, 0.5485, 0.8651], ["Si", 0.1255, 0.4482, 0.6591], ["Al", 0.1918, 0.668, 0.8401], ["N", 0.8185, 0.1943, 0.9561], ["N", 0.8507, 0.6789, 0.9585], ["Si", 0.0271, 0.8077, 0.8237], ["O", 0.3412, 0.4399, 0.9132], ["Al", 0.1804, 0.679, 0.9449], ["N", 0.297, 0.8492, 0.8569], ["Al", 0.3322, 0.4886, 0.9482], ["N", 0.3335, 0.1704, 0.9576], ["Al", 0.6787, 0.1379, 0.7607], ["N", 0.6208, 0.7719, 0.7559], ["Al", 0.8511, 0.5141, 0.9456], ["N", 0.058, 0.2354, 0.7484], ["N", 0.4513, 0.1381, 0.8499], ["N", 0.8408, 0.0202, 0.806], ["N", 0.0139, 0.5147, 0.9576], ["O", 0.7037, 0.0456, 0.8529], ["Si", 0.8777, 0.7834, 0.7232], ["Al", 0.6434, 0.7514, 0.884], ["Si", 0.5466, 0.2966, 0.832], ["O", 0.0278, 0.5311, 0.855], ["O", 0.1341, 0.2254, 0.8045], ["O", 0.5691, 0.9965, 0.7898], ["N", 0.783, 0.338, 0.6962], ["N", 0.2534, 0.6042, 0.6466], ["Al", 0.1758, 0.8686, 0.8899], ["N", 0.4547, 0.9389, 0.6471], ["Al", 0.6098, 0.9427, 0.6622], ["N", 0.2689, 0.3144, 0.8655], ["N", 0.8764, 0.5292, 0.7954], ["N", 0.1771, 0.7011, 0.9048], ["Al", 0.0799, 0.6046, 0.7799], ["N", 0.0219, 0.8006, 0.702], ["O", 0.6562, 0.3074, 0.6445], ["Al", 0.1067, 0.2701, 0.8871], ["Si", 0.9196, 0.0729, 0.7329], ["N", 0.3091, 0.6925, 0.7799], ["Al", 0.1987, 0.1885, 0.6633], ["N", 0.5131, 0.3301, 0.9031], ["O", 0.789, 0.1301, 0.6489], ["Si", 0.2669, 0.549, 0.7999], ["Si", 0.1362, 0.7587, 0.7211], ["Al", 0.6861, 0.6216, 0.8381], ["N", 0.6568, 0.1892, 0.9052], ["O", 0.6492, 0.7995, 0.9584], ["N", 0.7618, 0.0439, 0.7461], ["O", 0.0972, 0.4491, 0.7916], ["O", 0.0302, 0.9988, 0.9623], ["Al", 0.4368, 0.6426, 0.7581], ["N", 0.3241, 0.009, 0.9093], ["N", 0.2605, 0.7516, 0.7001], ["Si", 0.4878, 0.4344, 0.7895], ["O", 0.877, 0.7201, 0.6483], ["N", 0.9484, 0.1243, 0.6979], ["Al", 0.282, 0.7695, 0.6615], ["N", 0.3371, 0.663, 0.9569], ["N", 0.0662, 0.5948, 0.7385], ["Al", 0.0289, 0.5181, 0.8935], ["O", 0.7572, 0.7389, 0.699], ["Si", 0.7663, 0.3588, 0.7864], ["Al", 0.6346, 0.2928, 0.7201], ["Al", 0.2283, 0.3032, 0.7704], ["O", 0.9188, 0.7953, 0.7968], ["Al", 0.2302, 0.5819, 0.7159], ["Al", 0.6943, 0.0426, 0.8919], ["Al", 0.9712, 0.2216, 0.7922], ["Si", 0.6739, 0.1947, 0.9434], ["N", 0.1608, 0.33, 0.9602], ["N", 0.526, 0.9073, 0.9093], ["Al", 0.8768, 0.0248, 0.6646], ["N", 0.3647, 0.4888, 0.7846], ["N", 0.0048, 0.0939, 0.8625], ["Al", 0.5028, 0.3395, 0.9444], ["Si", 0.8145, 0.6382, 0.7823], ["Al", 0.8002, 0.2999, 0.6607], ["Al", 0.0007, 0.3387, 0.9434], ["Al", 0.8699, 0.6853, 0.8907], ["Al", 0.0143, 0.8444, 0.9461], ["O", 0.3511, 0.0093, 0.7971], ["Al", 0.8818, 0.5264, 0.8372], ["O", 0.9719, 0.4233, 0.6448], ["N", 0.7093, 0.859, 0.6488], ["N", 0.8156, 0.2436, 0.7983], ["O", 0.7109, 0.7917, 0.8476], ["N", 0.5928, 0.2892, 0.7969], ["Al", 0.7046, 0.0726, 0.8149], ["N", 0.9152, 0.9255, 0.7438], ["Si", 0.37, 0.4614, 0.843], ["N", 0.0932, 0.4219, 0.696], ["N", 0.0315, 0.3627, 0.9044], ["N", 0.7917, 0.9441, 0.8967], ["N", 0.3975, 0.3063, 0.7605], ["N", 0.3576, 0.196, 0.6466], ["Al", 0.4693, 0.1454, 0.8899], ["Si", 0.0278, 0.8433, 0.6645], ["N", 0.1179, 0.7287, 0.8115], ["Al", 0.6806, 0.6617, 0.9456], ["N", 0.8636, 0.5235, 0.9051], ["Si", 0.3347, 0.0176, 0.9455], ["Al", 0.1594, 0.1516, 0.8383], ["N", 0.2375, 0.2625, 0.6992], ["Si", 0.3186, 0.9891, 0.8335], ["O", 0.5027, 0.0528, 0.9579], ["N", 0.6977, 0.4078, 0.8509], ["Si", 0.9645, 0.9978, 0.8949], ["O", 0.5351, 0.3645, 0.7021], ["O", 0.1452, 0.3145, 0.6455], ["O", 0.8323, 0.655, 0.7473], ["O", 0.2381, 0.8806, 0.7454], ["Al", 0.7861, 0.902, 0.7741], ["N", 0.7723, 0.3409, 0.7504], ["Si", 0.6192, 0.8916, 0.7329], ["Al", 0.3525, 0.0306, 0.6577], ["N", 0.1908, 0.8553, 0.9584], ["N", 0.5098, 0.5024, 0.9586], ["Al", 0.3952, 0.3833, 0.7191], ["N", 0.0084, 0.8637, 0.904], ["N", 0.521, 0.1292, 0.7423], ["O", 0.0884, 0.1368, 0.9137], ["O", 0.3738, 0.0535, 0.6935], ["Si", 0.4236, 0.4067, 0.8886], ["Al", 0.9165, 0.4276, 0.723], ["Al", 0.1599, 0.1675, 0.949], ["N", 0.1542, 0.9754, 0.8367], ["N", 0.5706, 0.5241, 0.6483], ["N", 0.0321, 0.0059, 0.6522], ["N", 0.2924, 0.5629, 0.8361], ["Al", 0.7016, 0.3759, 0.8904], ["O", 0.6159, 0.9146, 0.6984], ["N", 0.6719, 0.3451, 0.9565], ["Al", 0.3922, 0.9683, 0.7219], ["Al", 0.3602, 0.7993, 0.8895], ["Al", 0.5053, 0.7898, 0.9396], ["N", 0.8908, 0.6937, 0.8496], ["N", 0.4291, 0.3593, 0.8228], ["O", 0.4655, 0.8758, 0.7408]]}, "structure_after_r2scan": {"lattice_angstrom": [[9.567, 5.524, 0.0], [-9.567, 5.524, 0.0], [0.0, 0.0, 46.266]], "sites_fractional": [["Ga", 0.9976, 0.4941, 0.6049], ["Ga", 0.1656, 0.8339, 0.6062], ["Ga", 0.0058, 0.9977, 0.608], ["Ga", 0.1658, 0.329, 0.6038], ["Ga", 0.3234, 0.6508, 0.608], ["Ga", 0.3393, 0.1744, 0.6053], ["Ga", 0.5107, 0.5052, 0.6094], ["Ga", 0.6724, 0.8337, 0.6074], ["Ga", 0.4907, 0.9845, 0.6062], ["Ga", 0.6608, 0.3276, 0.6041], ["Ga", 0.8368, 0.6687, 0.6067], ["Ga", 0.8277, 0.1596, 0.6047], ["N", 0.1628, 0.6644, 0.5925], ["N", 0.3331, 0.0007, 0.5924], ["N", 0.1665, 0.1632, 0.5924], ["N", 0.3365, 0.4941, 0.5932], ["N", 0.4967, 0.8202, 0.5934], ["N", 0.5027, 0.338, 0.5913], ["N", 0.6732, 0.6704, 0.5926], ["N", 0.8398, 0.0005, 0.5931], ["N", 0.6607, 0.1573, 0.5926], ["N", 0.8324, 0.4985, 0.5938], ["N", 0.0009, 0.8331, 0.5923], ["N", 0.9966, 0.3272, 0.5917], ["Ga", 0.1669, 0.6672, 0.5502], ["Ga", 0.3335, 0.0003, 0.5501], ["Ga", 0.1663, 0.1655, 0.5499], ["Ga", 0.3353, 0.5003, 0.5506], ["Ga", 0.4996, 0.8309, 0.5508], ["Ga", 0.4999, 0.3348, 0.5497], ["Ga", 0.6671, 0.667, 0.5505], ["Ga", 0.8344, 0.9995, 0.5503], ["Ga", 0.6654, 0.1649, 0.5499], ["Ga", 0.8333, 0.5007, 0.5502], ["Ga", 0.0001, 0.8336, 0.5501], ["Ga", 0.9995, 0.3324, 0.5494], ["N", 0.0, 0.5, 0.5365], ["N", 0.1667, 0.8333, 0.5365], ["N", 0.0, 0.0, 0.5365], ["N", 0.1667, 0.3333, 0.5365], ["N", 0.3333, 0.6667, 0.5365], ["N", 0.3333, 0.1667, 0.5365], ["N", 0.5, 0.5, 0.5365], ["N", 0.6667, 0.8333, 0.5365], ["N", 0.5, 0.0, 0.5365], ["N", 0.6667, 0.3333, 0.5365], ["N", 0.8333, 0.6667, 0.5365], ["N", 0.8333, 0.1667, 0.5365], ["Ga", 0.0, 0.5, 0.4942], ["Ga", 0.1667, 0.8333, 0.4942], ["Ga", 0.0, 0.0, 0.4942], ["Ga", 0.1667, 0.3333, 0.4942], ["Ga", 0.3333, 0.6667, 0.4942], ["Ga", 0.3333, 0.1667, 0.4942], ["Ga", 0.5, 0.5, 0.4942], ["Ga", 0.6667, 0.8333, 0.4942], ["Ga", 0.5, 0.0, 0.4942], ["Ga", 0.6667, 0.3333, 0.4942], ["Ga", 0.8333, 0.6667, 0.4942], ["Ga", 0.8333, 0.1667, 0.4942], ["N", 0.1667, 0.6667, 0.4803], ["N", 0.3333, 1.0, 0.4803], ["N", 0.1667, 0.1667, 0.4803], ["N", 0.3333, 0.5, 0.4803], ["N", 0.5, 0.8333, 0.4803], ["N", 0.5, 0.3333, 0.4803], ["N", 0.6667, 0.6667, 0.4803], ["N", 0.8333, 1.0, 0.4803], ["N", 0.6667, 0.1667, 0.4803], ["N", 0.8333, 0.5, 0.4803], ["N", 0.0, 0.8333, 0.4803], ["N", 1.0, 0.3333, 0.4803], ["Ga", 0.1667, 0.6667, 0.438], ["Ga", 0.3333, 1.0, 0.438], ["Ga", 0.1667, 0.1667, 0.438], ["Ga", 0.3333, 0.5, 0.438], ["Ga", 0.5, 0.8333, 0.438], ["Ga", 0.5, 0.3333, 0.438], ["Ga", 0.6667, 0.6667, 0.438], ["Ga", 0.8333, 1.0, 0.438], ["Ga", 0.6667, 0.1667, 0.438], ["Ga", 0.8333, 0.5, 0.438], ["Ga", 0.0, 0.8333, 0.438], ["Ga", 1.0, 0.3333, 0.438], ["N", 0.0, 0.5, 0.4242], ["N", 0.1667, 0.8333, 0.4242], ["N", 0.0, 0.0, 0.4242], ["N", 0.1667, 0.3333, 0.4242], ["N", 0.3333, 0.6667, 0.4242], ["N", 0.3333, 0.1667, 0.4242], ["N", 0.5, 0.5, 0.4242], ["N", 0.6667, 0.8333, 0.4242], ["N", 0.5, 0.0, 0.4242], ["N", 0.6667, 0.3333, 0.4242], ["N", 0.8333, 0.6667, 0.4242], ["N", 0.8333, 0.1667, 0.4242], ["Ga", 0.0, 0.5, 0.3819], ["Ga", 0.1667, 0.8333, 0.3819], ["Ga", 0.0, 0.0, 0.3819], ["Ga", 0.1667, 0.3333, 0.3819], ["Ga", 0.3333, 0.6667, 0.3819], ["Ga", 0.3333, 0.1667, 0.3819], ["Ga", 0.5, 0.5, 0.3819], ["Ga", 0.6667, 0.8333, 0.3819], ["Ga", 0.5, 0.0, 0.3819], ["Ga", 0.6667, 0.3333, 0.3819], ["Ga", 0.8333, 0.6667, 0.3819], ["Ga", 0.8333, 0.1667, 0.3819], ["N", 0.1667, 0.6667, 0.3681], ["N", 0.3333, 1.0, 0.3681], ["N", 0.1667, 0.1667, 0.3681], ["N", 0.3333, 0.5, 0.3681], ["N", 0.5, 0.8333, 0.3681], ["N", 0.5, 0.3333, 0.3681], ["N", 0.6667, 0.6667, 0.3681], ["N", 0.8333, 1.0, 0.3681], ["N", 0.6667, 0.1667, 0.3681], ["N", 0.8333, 0.5, 0.3681], ["N", 0.0, 0.8333, 0.3681], ["N", 1.0, 0.3333, 0.3681], ["H", 0.3333, 1.0, 0.346], ["H", 0.1667, 0.1667, 0.346], ["H", 0.3333, 0.5, 0.346], ["H", 0.5, 0.8333, 0.346], ["H", 0.6667, 0.6667, 0.346], ["H", 0.6667, 0.1667, 0.346], ["H", 0.8333, 0.5, 0.346], ["H", 0.0, 0.8333, 0.346], ["H", 1.0, 0.3333, 0.346], ["Ga", 0.0012, 0.5023, 0.9997], ["Ga", 0.17, 0.8379, 0.0011], ["Ga", 0.9988, 0.9999, 0.0029], ["Ga", 0.1612, 0.3342, 0.0017], ["Ga", 0.3331, 0.6679, 0.9997], ["Ga", 0.3328, 0.1708, 0.0011], ["Ga", 0.502, 0.5027, 0.0006], ["Ga", 0.6662, 0.8343, 0.9998], ["Ga", 0.5007, 0.0057, 0.0016], ["Ga", 0.6667, 0.3368, 0.0], ["Ga", 0.8361, 0.6697, 0.0009], ["Ga", 0.8277, 0.1699, 0.997], ["N", 0.1679, 0.6695, 0.0136], ["N", 0.3346, 0.0048, 0.0141], ["N", 0.1659, 0.1684, 0.0145], ["N", 0.3334, 0.5017, 0.0137], ["N", 0.5002, 0.8365, 0.0124], ["N", 0.5005, 0.3354, 0.0139], ["N", 0.6687, 0.6701, 0.0138], ["N", 0.8311, 0.0035, 0.0119], ["N", 0.6654, 0.1703, 0.0137], ["N", 0.8336, 0.5016, 0.0135], ["N", 0.0019, 0.8345, 0.0146], ["N", 0.994, 0.333, 0.0138], ["Ga", 0.1668, 0.6666, 0.0563], ["Ga", 0.3334, 0.0006, 0.0569], ["Ga", 0.167, 0.1673, 0.057], ["Ga", 0.3336, 0.5005, 0.0564], ["Ga", 0.4998, 0.8332, 0.0562], ["Ga", 0.5005, 0.3337, 0.0566], ["Ga", 0.6669, 0.6671, 0.0565], ["Ga", 0.8324, 0.001, 0.0559], ["Ga", 0.6673, 0.1676, 0.0564], ["Ga", 0.8335, 0.4999, 0.0563], ["Ga", 0.0002, 0.8329, 0.057], ["Ga", 0.9985, 0.333, 0.0562], ["N", 0.0, 0.5, 0.07], ["N", 0.1667, 0.8333, 0.07], ["N", 0.0, 0.0, 0.07], ["N", 0.1667, 0.3333, 0.07], ["N", 0.3333, 0.6667, 0.07], ["N", 0.3333, 0.1667, 0.07], ["N", 0.5, 0.5, 0.07], ["N", 0.6667, 0.8333, 0.07], ["N", 0.5, 0.0, 0.07], ["N", 0.6667, 0.3333, 0.07], ["N", 0.8333, 0.6667, 0.07], ["N", 0.8333, 0.1667, 0.07], ["Ga", 0.0, 0.5, 0.1123], ["Ga", 0.1667, 0.8333, 0.1123], ["Ga", 0.0, 0.0, 0.1123], ["Ga", 0.1667, 0.3333, 0.1123], ["Ga", 0.3333, 0.6667, 0.1123], ["Ga", 0.3333, 0.1667, 0.1123], ["Ga", 0.5, 0.5, 0.1123], ["Ga", 0.6667, 0.8333, 0.1123], ["Ga", 0.5, 0.0, 0.1123], ["Ga", 0.6667, 0.3333, 0.1123], ["Ga", 0.8333, 0.6667, 0.1123], ["Ga", 0.8333, 0.1667, 0.1123], ["N", 0.1667, 0.6667, 0.1261], ["N", 0.3333, 1.0, 0.1261], ["N", 0.1667, 0.1667, 0.1261], ["N", 0.3333, 0.5, 0.1261], ["N", 0.5, 0.8333, 0.1261], ["N", 0.5, 0.3333, 0.1261], ["N", 0.6667, 0.6667, 0.1261], ["N", 0.8333, 1.0, 0.1261], ["N", 0.6667, 0.1667, 0.1261], ["N", 0.8333, 0.5, 0.1261], ["N", 0.0, 0.8333, 0.1261], ["N", 1.0, 0.3333, 0.1261], ["Ga", 0.1667, 0.6667, 0.1684], ["Ga", 0.3333, 1.0, 0.1684], ["Ga", 0.1667, 0.1667, 0.1684], ["Ga", 0.3333, 0.5, 0.1684], ["Ga", 0.5, 0.8333, 0.1684], ["Ga", 0.5, 0.3333, 0.1684], ["Ga", 0.6667, 0.6667, 0.1684], ["Ga", 0.8333, 1.0, 0.1684], ["Ga", 0.6667, 0.1667, 0.1684], ["Ga", 0.8333, 0.5, 0.1684], ["Ga", 0.0, 0.8333, 0.1684], ["Ga", 1.0, 0.3333, 0.1684], ["N", 0.0, 0.5, 0.1822], ["N", 0.1667, 0.8333, 0.1822], ["N", 0.0, 0.0, 0.1822], ["N", 0.1667, 0.3333, 0.1822], ["N", 0.3333, 0.6667, 0.1822], ["N", 0.3333, 0.1667, 0.1822], ["N", 0.5, 0.5, 0.1822], ["N", 0.6667, 0.8333, 0.1822], ["N", 0.5, 0.0, 0.1822], ["N", 0.6667, 0.3333, 0.1822], ["N", 0.8333, 0.6667, 0.1822], ["N", 0.8333, 0.1667, 0.1822], ["Ga", 0.0, 0.5, 0.2245], ["Ga", 0.1667, 0.8333, 0.2245], ["Ga", 0.0, 0.0, 0.2245], ["Ga", 0.1667, 0.3333, 0.2245], ["Ga", 0.3333, 0.6667, 0.2245], ["Ga", 0.3333, 0.1667, 0.2245], ["Ga", 0.5, 0.5, 0.2245], ["Ga", 0.6667, 0.8333, 0.2245], ["Ga", 0.5, 0.0, 0.2245], ["Ga", 0.6667, 0.3333, 0.2245], ["Ga", 0.8333, 0.6667, 0.2245], ["Ga", 0.8333, 0.1667, 0.2245], ["N", 0.1667, 0.6667, 0.2384], ["N", 0.3333, 1.0, 0.2384], ["N", 0.1667, 0.1667, 0.2384], ["N", 0.3333, 0.5, 0.2384], ["N", 0.5, 0.8333, 0.2384], ["N", 0.5, 0.3333, 0.2384], ["N", 0.6667, 0.6667, 0.2384], ["N", 0.8333, 1.0, 0.2384], ["N", 0.6667, 0.1667, 0.2384], ["N", 0.8333, 0.5, 0.2384], ["N", 0.0, 0.8333, 0.2384], ["N", 1.0, 0.3333, 0.2384], ["H", 0.3333, 1.0, 0.2604], ["H", 0.1667, 0.1667, 0.2604], ["H", 0.3333, 0.5, 0.2604], ["H", 0.5, 0.8333, 0.2604], ["H", 0.6667, 0.6667, 0.2604], ["H", 0.6667, 0.1667, 0.2604], ["H", 0.8333, 0.5, 0.2604], ["H", 0.0, 0.8333, 0.2604], ["H", 1.0, 0.3333, 0.2604], ["N", 0.4801, 0.7421, 0.8998], ["Si", 0.0885, 0.2716, 0.7092], ["Al", 0.8174, 0.9764, 0.8457], ["Al", 0.6971, 0.691, 0.6632], ["Al", 0.5265, 0.3517, 0.6624], ["N", 0.1707, 0.8539, 0.6485], ["N", 0.3491, 0.5282, 0.7265], ["Al", 0.4336, 0.167, 0.772], ["N", 0.6419, 0.5755, 0.7971], ["Al", 0.3782, 0.8778, 0.7763], ["O", 0.7033, 0.6642, 0.9068], ["N", 0.5108, 0.545, 0.8646], ["Si", 0.1181, 0.4446, 0.6591], ["Al", 0.1799, 0.6642, 0.8395], ["N", 0.8118, 0.1951, 0.9558], ["N", 0.8447, 0.6771, 0.9582], ["Si", 0.0145, 0.8043, 0.8232], ["O", 0.3332, 0.4358, 0.913], ["Al", 0.1741, 0.6768, 0.9448], ["N", 0.2834, 0.845, 0.8569], ["Al", 0.3257, 0.4867, 0.948], ["N", 0.3268, 0.1693, 0.9573], ["Al", 0.6687, 0.1333, 0.7607], ["N", 0.6114, 0.767, 0.7562], ["Al", 0.8443, 0.512, 0.9454], ["N", 0.0473, 0.2316, 0.7482], ["N", 0.4388, 0.1338, 0.8495], ["N", 0.8316, 0.0178, 0.806], ["N", 0.0078, 0.5132, 0.9574], ["O", 0.6942, 0.0435, 0.8526], ["Si", 0.8707, 0.7813, 0.7231], ["Al", 0.6329, 0.7468, 0.8837], ["Si", 0.5355, 0.2926, 0.8317], ["O", 0.0156, 0.5286, 0.8547], ["O", 0.1225, 0.222, 0.8044], ["O", 0.5571, 0.9909, 0.7901], ["N", 0.7727, 0.3333, 0.6958], ["N", 0.2467, 0.6009, 0.6467], ["Al", 0.1684, 0.8649, 0.89], ["N", 0.4485, 0.9355, 0.6471], ["Al", 0.6038, 0.9399, 0.6623], ["N", 0.2594, 0.3105, 0.8653], ["N", 0.8643, 0.5251, 0.795], ["N", 0.1681, 0.6973, 0.9046], ["Al", 0.07, 0.6009, 0.7796], ["N", 0.0146, 0.7981, 0.702], ["O", 0.6488, 0.3039, 0.6443], ["Al", 0.0975, 0.2669, 0.8869], ["Si", 0.9094, 0.0688, 0.7328], ["N", 0.2971, 0.6878, 0.7802], ["Al", 0.1932, 0.1866, 0.6633], ["N", 0.5047, 0.3271, 0.9026], ["O", 0.7822, 0.1267, 0.6489], ["Si", 0.2552, 0.5431, 0.7997], ["Si", 0.127, 0.7542, 0.7211], ["Al", 0.675, 0.622, 0.8372], ["N", 0.6489, 0.1876, 0.9047], ["O", 0.6423, 0.7966, 0.9578], ["N", 0.7517, 0.0391, 0.7463], ["O", 0.0846, 0.4436, 0.7917], ["O", 0.0252, 0.9966, 0.9621], ["Al", 0.4272, 0.6381, 0.7582], ["N", 0.315, 0.008, 0.909], ["N", 0.2529, 0.7492, 0.7002], ["Si", 0.4781, 0.4278, 0.7893], ["O", 0.872, 0.7191, 0.6483], ["N", 0.9388, 0.1206, 0.6979], ["Al", 0.2752, 0.7667, 0.6616], ["N", 0.3297, 0.6593, 0.9568], ["N", 0.0559, 0.5903, 0.7383], ["Al", 0.0199, 0.5153, 0.8931], ["O", 0.7511, 0.7383, 0.6988], ["Si", 0.7544, 0.3552, 0.7858], ["Al", 0.6238, 0.2856, 0.7197], ["Al", 0.2172, 0.2985, 0.7703], ["O", 0.9051, 0.7908, 0.7964], ["Al", 0.2213, 0.5781, 0.7157], ["Al", 0.6851, 0.0406, 0.8916], ["Al", 0.9597, 0.2195, 0.7918], ["Si", 0.6663, 0.1938, 0.9429], ["N", 0.1539, 0.328, 0.96], ["N", 0.5158, 0.9028, 0.9085], ["Al", 0.8706, 0.0213, 0.6645], ["N", 0.3536, 0.4833, 0.7848], ["N", 0.9954, 0.0911, 0.8624], ["Al", 0.4955, 0.3374, 0.944], ["Si", 0.8025, 0.6333, 0.7818], ["Al", 0.7923, 0.2955, 0.6605], ["Al", 0.9943, 0.3374, 0.9431], ["Al", 0.8603, 0.6819, 0.8902], ["Al", 0.0077, 0.8424, 0.9458], ["O", 0.3399, 0.0047, 0.7968], ["Al", 0.8696, 0.523, 0.8366], ["O", 0.9648, 0.4198, 0.6448], ["N", 0.7039, 0.8569, 0.6489], ["N", 0.8015, 0.2384, 0.7977], ["O", 0.6991, 0.7898, 0.8473], ["N", 0.58, 0.2889, 0.7962], ["Al", 0.6939, 0.0676, 0.8146], ["N", 0.9067, 0.9223, 0.7438], ["Si", 0.3592, 0.4577, 0.8427], ["N", 0.0831, 0.4182, 0.696], ["N", 0.0236, 0.3608, 0.904], ["N", 0.7818, 0.9405, 0.896], ["N", 0.3858, 0.3017, 0.7602], ["N", 0.3523, 0.1945, 0.6467], ["Al", 0.4602, 0.1422, 0.8894], ["Si", 0.0221, 0.8418, 0.6644], ["N", 0.1042, 0.724, 0.8113], ["Al", 0.6737, 0.6597, 0.9453], ["N", 0.8551, 0.5208, 0.9048], ["Si", 0.3282, 0.0171, 0.9451], ["Al", 0.1476, 0.1474, 0.8378], ["N", 0.2283, 0.2598, 0.6992], ["Si", 0.3059, 0.9849, 0.8331], ["O", 0.4977, 0.057, 0.9566], ["N", 0.688, 0.4005, 0.8505], ["Si", 0.9551, 0.9947, 0.8947], ["O", 0.5261, 0.3607, 0.7022], ["O", 0.1389, 0.3118, 0.6455], ["O", 0.8225, 0.6513, 0.7469], ["O", 0.2293, 0.8757, 0.7454], ["Al", 0.7776, 0.8979, 0.7742], ["N", 0.7611, 0.3369, 0.7499], ["Si", 0.6097, 0.8858, 0.7331], ["Al", 0.3471, 0.0286, 0.6577], ["N", 0.1857, 0.854, 0.9581], ["N", 0.5035, 0.5004, 0.9583], ["Al", 0.3858, 0.3804, 0.719], ["N", 0.0001, 0.8606, 0.9036], ["N", 0.511, 0.1228, 0.7423], ["O", 0.0789, 0.1339, 0.9136], ["O", 0.3698, 0.0508, 0.6934], ["Si", 0.4148, 0.4036, 0.8882], ["Al", 0.9058, 0.4235, 0.7225], ["Al", 0.1529, 0.1657, 0.9488], ["N", 0.1419, 0.972, 0.8356], ["N", 0.5649, 0.5218, 0.6485], ["N", 0.0272, 0.0041, 0.6524], ["N", 0.28, 0.5578, 0.8361], ["Al", 0.6935, 0.3724, 0.8899], ["O", 0.6075, 0.9103, 0.6985], ["N", 0.6658, 0.3448, 0.956], ["Al", 0.3834, 0.9612, 0.7215], ["Al", 0.3503, 0.7912, 0.8888], ["Al", 0.4977, 0.7895, 0.9395], ["N", 0.8778, 0.6903, 0.849], ["N", 0.4189, 0.3562, 0.8228], ["O", 0.4562, 0.8699, 0.7409]]}, "definitions": "The barrier for holes is the channel's valence edge less the insulator's, and that for electrons is the insulator's conduction edge less the channel's. By our own rule, the glass's valence edge passes over one filled level for every 20 anions, which in oxides usually puts it 0.2 to 0.7 eV under the highest, and with nitrogen can put it further. Its conduction edge passes over up to as many empty levels that are spread over fewer than ten atoms.", "run_times": ["r²SCAN and HSE06 on the channel's crystal (4 atoms): 11 s on 16 vCPUs (Intel Xeon).", "melt, quench and vibrations of the glass with PET-MAD, 6 runs (133 atoms): 2,437 to 2,670 s each on 4 vCPUs (AMD EPYC).", "r²SCAN relaxation of the glass in the DFT code, 6 runs (133 atoms): 77 to 305 s each on 16 vCPUs (AMD EPYC, Intel Xeon).", "levels of the glass in the DFT code, once with HSE06 and twice with dielectric-dependent PBE0, 6 runs (133 atoms): 147 to 272 s each on 16 vCPUs (AMD EPYC, Intel Xeon).", "melt and quench of the insulator on the channel with PET-MAD, 10 runs (317 atoms): 790 to 1,867 s each on 16 vCPUs (AMD EPYC, Intel Xeon).", "r²SCAN relaxation of the stack in the DFT code, 10 runs (407 atoms): 288 to 998 s each on 16 vCPUs (AMD EPYC, Intel Xeon)."]}